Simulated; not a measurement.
{"formula": "LaGaSe2", "space_group": "Pm", "property": "relaxed structure and formation energy", "method": {"name": "r²SCAN+rVV10", "program": "dft"}, "notes": ["A learned potential took the relaxation's first steps, and DFT finished it. No distortion of lower symmetry was looked for, except any that an order of spins or orbitals brings, so the crystal may be unstable against one.", "The hull is built from a list of measured and predicted phases of these elements, in the same method. Most of those were relaxed by a learned potential and then loosely by DFT, which in a few left the potential's cell as it was.", "A label such as Se1 counts that element's sites, in the structure's order.", "The formation energy is relative to double hcp La, α-Ga and trigonal Se.", "Our list of phases has no other structure of this formula, so none was compared."], "caution": "Some of these results are doubtful; see the notes after them.", "values": {"formation_energy_eV_per_atom": -1.614, "energy_above_hull_meV_per_atom": 28, "cohesive_energy_eV_per_atom": 4.78, "band_gap_eV": 0.75, "gap_is_direct": false, "least_direct_gap_eV": 1.46, "density_g_per_cm3": 6.19, "volume_Å3_per_atom": 24.59, "magnetic_order": "none", "dimensions_of_bonding": 3, "is_polar": true, "nearest_neighbours_Å": {"Ga–Se": 2.47, "La–Se": 3.07}, "neighbours": {"La": "7 Se at 3.07 to 3.18 Å and 2 Ga at 3.16 Å", "Ga": "3 Se (1 at 2.47 and 2 at 2.67 Å) and 2 La at 3.16 Å [GaSe₃, with angles of 95 and 105°]", "Se1": "2 Ga at 2.67 Å (105° apart) and 3 La (1 at 3.11 and 2 at 3.18 Å)", "Se2": "1 Ga at 2.47 Å and 4 La (2 at 3.07 and 2 at 3.10 Å)"}, "lowest_mixture_of_other_formulas": [{"formula": "La2Se3", "space_group": "Pnma", "share_of_atoms": 0.625, "formation_energy_eV_per_atom": -2.356, "structure_is_by_analogy": true}, {"formula": "GaSe", "space_group": "R3m", "share_of_atoms": 0.25, "formation_energy_eV_per_atom": -0.676, "structure_is_from": "the Materials Project"}, {"formula": "Ga", "share_of_atoms": 0.125}], "energy_above_that_mixture_meV_per_atom": 28}, "structure": {"cell": {"a": 4.212, "b": 4.24, "c": 5.866, "beta": 110.11}, "sites": [["La", "1a", 0, 0, 0], ["Ga", "1b", 0.3267, 0.5, 0.4151], ["Se", "1a", 0.7149, 0, 0.4231], ["Se", "1b", 0.4369, 0.5, 0.8574]], "relaxed_in": "r²SCAN+rVV10", "before_relaxation": {"source": "a calculated one from the Alexandria database", "space_group": "Pm", "cell": {"a": 4.203, "b": 4.317, "c": 5.895, "beta": 109.96}, "sites": [["La", "1a", 0, 0, 0], ["Ga", "1b", 0.3095, 0.5, 0.4158], ["Se", "1a", 0.7143, 0, 0.4223], ["Se", "1b", 0.441, 0.5, 0.8654]]}}, "notes_on_the_results": {"notes": ["Through its 7 Se, La shares faces with 2 La, edges with 2 La and 2 Ga, and corners with 8 La and 6 Ga. Through its 3 Se, Ga shares edges with 2 La, and corners with 6 La and 2 Ga (Ga–Se–Ga 105°).", "The relaxed crystal is itself among the listed phases, one from Alexandria.", "No moments survive from a start with parallel spins.", "The band gap is indirect, from the zone-boundary point k = (0, 0.5, 0.5) to a point near k = (0.01, 0, 0.35). The least direct gap lies at the zone-boundary point k = (0, 0.5, 0.5). Here k is in the reciprocal axes of the conventional cell.", "At its size, the gap in r²SCAN+rVV10 is typically 20 to 40% too narrow, by our tests, and can be under half the real one."], "on_the_method": {"known_error": "On compounds with a large volume per atom in our tests, it missed measured formation enthalpies by 0.06 eV per atom and volumes by 1.7% on average. Its competing phases and elements may have used any of our builds. Put on one zero, their energies agreed within 0.13 meV per atom in nine of ten, but about one magnetic run in fifty ended in another state."}}, "run_times": {"relaxation_and_ground_state": ["The learned potential PET-MAD, first guess at the structure, which DFT may not use (4 atoms): 13 s on 4 vCPUs (AMD EPYC).", "r²SCAN+rVV10 single point, 3 runs (4 atoms): from 12 s (90 k-points, spin-polarised) to 16 s (480 k-points) on 4 vCPUs (AMD EPYC), summing to 42 s.", "r²SCAN+rVV10 relaxation (4 atoms, 180 k-points, 7 steps): 20 s on 4 vCPUs (AMD EPYC).", "r²SCAN+rVV10 single point with band energies (4 atoms, 216 k-points, bands at 358 k-points): 10 s on 16 vCPUs (AMD EPYC).", "r²SCAN+rVV10 single point with band energies, 4 runs (4 atoms, 216 k-points): from 10 s to 13 s (both of those: bands at 15 k-points) on 4 vCPUs (AMD EPYC), summing to 47 s.", "Together these used 11 vCPU-minutes."]}}